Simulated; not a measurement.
{"formula": "Cs2CdVBr6", "space_group": "Fm-3m", "property": "band gap", "method": {"name": "HSE06, without phonons or spin–orbit coupling", "program": "dft", "known_error": "In our tests on 44 magnetic insulators of 3d metals, HSE06 missed the measured gap, mostly an edge of absorption, by 0.7 eV on average, and was usually too wide."}, "notes": ["Whether the gap is direct is judged in the zone of the magnetic cell, which is twice as large as the crystal's primitive cell and folds its bands.", "HSE06 can hold up moments and open a false gap in a compound that is really a metal, as many with one d electron or a mixed valence are.", "The remaining notes are on the crystal's structure and ground state.", "r²SCAN+U+rVV10 can choose the wrong magnetic order, or give one to a crystal that really has none."], "structure": {"cell": {"a": 10.813}, "sites": [["Cs", "8c", 0.25, 0.25, 0.25], ["Cd", "4a", 0, 0, 0], ["V", "4b", 0.5, 0.5, 0.5], ["Br", "24e", 0.2543, 0, 0]], "relaxed_in": "r²SCAN+U+rVV10 (U = 1 eV on V)", "starting_structure": "a calculated one from the Alexandria database"}, "values": {"band_gap_eV": 2.39, "gap_type": "indirect", "least_direct_gap_eV": 2.51, "sizes_of_the_largest_moments_within_atomic_spheres_μB": {"V": 2.61}}, "ground_state": {"method": "r²SCAN+U+rVV10", "program": "dft", "energy_above_hull_meV_per_atom": 46, "band_gap_eV": 1.69, "magnetic_order": "antiferromagnetic"}, "notes_on_the_results": {"notes": ["The remaining notes are on the crystal's structure and ground state.", "The spins lie 7.6 Å or more apart and hardly couple, so they would be paramagnetic at all but the lowest temperatures."]}, "run_times": {"this_property": ["HSE06 single point with band energies (20 atoms, 18 k-points, bands at 5 k-points, spin-polarised): 70 s on 16 vCPUs (Intel Xeon)."]}}